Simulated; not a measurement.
{"formula": "AuInGa", "space_group": "F-43m", "property": "orbital make-up of the electronic states", "method": {"name": "r²SCAN, with Löwdin's projections of the states", "program": "our DFT code", "known_error": "In our tests on 61 crystals, our DFT code and VASP agreed within 0.05 eV on a centre and 1 point on a share nine times in ten, but another choice of orbitals often changes a share by 10 to 60% of itself, and typically moves a centre by 0.1 eV, or by 0.3 for an early metal's d and 0.7 for a metal's p."}, "notes": ["Our DFT code projects the states on free atoms' orbitals, made orthogonal by Löwdin's method, and our own script averages over energy, so counts and shares are approximate.", "A shell's centre is the mean energy of the middle 80% of its filled states, over all its element's atoms, and its marks are the means around their 10% and 90% points. Its count includes its share of the bonds, so a formally empty shell has one too.", "Energies are from the Fermi level, and states are counted down to −12 eV, or −17 for In 5s, In 5p, Ga 4s and Ga 4p. A shell may have gaps between its marks, so its centre is a mean and needn't be a level. Weight in a distant band can pull a mark far out, and the centre too.", "Densities of states are of both spins, and are converged to about 5%, except beside narrow peaks and in dips. Those at the Fermi level are averaged over about 0.1 eV, so beside a steep edge they take in its tail.", "The rest of the states lies in shells that aren't named, such as most elements' outer s, or in no orbital, as between the atoms. Most metals' empty p shells aren't projected on, so their neighbours' counts and shares take in part of that weight.", "These states are calculated without spin–orbit coupling, which would split Au 5d and In 5p."], "caution": "The crystal's structure or ground state is in some doubt; see the notes after the results.", "values": {"filled_shells": {"Au 5d": {"electrons_per_atom": 9.5, "centre_eV": -5.49, "lower_mark_eV": -6.6, "upper_mark_eV": -4.3}, "In 5s": {"electrons_per_atom": 1.2, "centre_eV": -5.72, "lower_mark_eV": -9.1, "upper_mark_eV": -1.3}, "In 5p": {"electrons_per_atom": 1.9, "centre_eV": -3.94, "lower_mark_eV": -8.3, "upper_mark_eV": -0.7}, "Ga 4s": {"electrons_per_atom": 1.3, "centre_eV": -5.95, "lower_mark_eV": -9.2, "upper_mark_eV": -1.2}, "Ga 4p": {"electrons_per_atom": 2.1, "centre_eV": -3.57, "lower_mark_eV": -7.8, "upper_mark_eV": -0.6}}, "states_at_the_fermi_level_per_eV_per_atom": 0.3, "mean_states_per_eV_per_atom_in_ranges_from_the_fermi_level": {"−1.5 to 0 eV": 0.35, "−0.3 to 0 eV": 0.31, "0 to 0.3 eV": 0.31, "0 to 1.5 eV": 0.29}, "shares_at_the_fermi_level_percent": {"Ga 4p": 35, "In 5p": 29, "In 5s": 10, "Ga 4s": 9, "Au 5d": 8, "the rest": 9}, "states_at_the_fermi_level_per_eV_per_atom_of_its_element": {"Au 5d": 0.075, "In 5s": 0.093, "In 5p": 0.26, "Ga 4s": 0.082, "Ga 4p": 0.32}}, "structure": {"cell": {"a": 6.365}, "sites": [["Au", "4a", 0, 0, 0], ["In", "4c", 0.25, 0.25, 0.25], ["Ga", "4d", 0.75, 0.75, 0.75]], "relaxed_in": "r²SCAN", "starting_structure": "a calculated one from the Alexandria database"}, "ground_state": {"method": "r²SCAN", "program": "our DFT code", "energy_above_hull_meV_per_atom": 33, "magnetic_order": "none"}, "notes_on_the_results": {"notes": ["Within 1.5 eV of the Fermi level the density of states, per eV and atom and averaged over about 0.1 eV, is highest (0.40) at the lower end of that range. Within 1.5 eV of the Fermi level it is lowest (0.27) at +1.15 eV.", "The remaining notes are on the crystal's structure and ground state.", "Another structure of this formula, one from OQMD in space group P4/nmm, lies 18 meV per atom below the crystal."]}, "run_times": {"this_property": ["Our DFT code, r²SCAN single point with density of states (3 atoms, 10×10×10 k-mesh, 18×18×18 k-mesh for the density of states): 15 s on 4 vCPUs (AMD EPYC)."]}}